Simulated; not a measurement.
{"material": "Os(0001) on W₂B(101) (CuAl₂ structure)", "family": "metal films on borides", "design": {"metal": "Os(0001)", "substrate": "W2B(101)"}, "interface": "Os(0001) on W₂B(101) (CuAl₂ structure)", "metal_structure": "hcp", "model": "A clean film on a clean face, at 0 K. It is strained to a common cell with at least six of its atoms to a layer, and never to a smaller one or a multiple of that, even where the two lattices match, so it usually meets the face at many different sites. The work of adhesion is the work to part them, or twice the metal's surface energy if that is less. The contact angle follows from it by the Young–Dupré equation.", "method": "r²SCAN+rVV10 with PAW at 450 eV, in the DFT code. The learned potential PET-MAD searched for the face's reconstruction and the film's placing, and DFT relaxed the lowest that it found, with the ceramic's lower half held and the film's outer layers rigid. There is no dipole correction. Each material's crystal and surface energy, and an insulator's band edges, were calculated once beforehand, and aren't among this design's timed runs.", "check_against_measurements": {"summary": "The work of adhesion was compared with published wetting, mostly read at second hand (Samsonov 1973, Passerone 2006 and 2007, and others). Nearly all is of liquid drops, whose works were divided by 0.78, the median ratio of the liquids' measured tensions to the calculated surface energies. On 18 pairs, changes were 1.21 J/m² off, against 1.36 for predicting none. All 18 were calculated to wet fully, though 13 were measured at over 90°, perhaps on oxidised faces. Each value is then twice the metal's surface energy, whatever the substrate. With one disputed pair, Cu on TiB₂, the method is no better than predicting no change. The height is unchecked. Those pairs are all on TiB₂, ZrB₂ and HfB₂, so the other borides are unchecked, as are films of Sb, Bi and compounds.", "properties": {"work of adhesion": {"bar": "missed, with an error in a change of 1.21 J/m² where at most 0.45 was allowed, and 55% of signs right where 80% were needed", "least_change_taken_as_resolved": "1.3 J/m²"}}}, "work_of_adhesion_J_per_m2": 5.74, "work_to_part_J_per_m2": 5.74, "work_to_part_before_sides_relax_J_per_m2": 6.65, "work_to_part_by_PET_MAD_J_per_m2": 4.84, "given_back_as_sides_relax_J_per_m2": {"film": 0.57, "ceramic": 0.35}, "contact_angle_degrees": 55, "metal_surface_energy_J_per_m2": 3.64, "ceramic_surface_energy_mean_of_both_faces_J_per_m2": 3.9, "first_layer_above_highest_ceramic_atom_angstrom": 1.97, "first_layer_to_nearest_ceramic_atom": {"Os–W": {"least_angstrom": 2.41, "mean_angstrom": 2.62, "film_atoms": 12, "film_atoms_near_the_least": 10, "near_means_within_angstrom": 0.35}, "Os–B": {"least_angstrom": 2.23, "mean_angstrom": 2.71, "film_atoms": 12, "film_atoms_near_the_least": 6, "near_means_within_angstrom": 0.35}}, "in_the_top_angstrom_of_a_cell_of_the_bare_face": "2 W and 1 B", "area_angstrom2": 81.1, "film_principal_strains": [0.0298, 0.0165], "angle_as_laid_between_film_shortest_in_plane_bond_and_face_shortest_repeat_degrees": 7.6, "k_mesh": [5, 2, 1], "crystals": ["W₂B is indexed in I4/mcm, with a = 5.551 Å, c = 4.748 Å, as DFT relaxed it. It started from the Crystallography Open Database's entry 1511333, which PET-MAD relaxed first."], "structure_relaxed_by_PET_MAD": {"cell_angstrom": [[3.358, 4.42, 0.0], [-11.632, 8.839, 0.0], [0.0, 0.0, 28.809]], "elements": ["W", "W", "W", "W", "B", "B", "B", "B", "W", "W", "W", "W", "W", "W", "W", "W", "B", "B", "B", "B", "W", "W", "W", "W", "W", "W", "W", "W", "B", "B", "B", "B", "W", "W", "W", "W", "W", "W", "W", "W", "B", "B", "B", "B", "W", "W", "W", "W", "W", "W", "W", "W", "B", "B", "B", "B", "W", "W", "W", "W", "W", "W", "W", "W", "B", "B", "B", "B", "W", "W", "W", "W", "Os", "Os", "Os", "Os", "Os", "Os", "Os", "Os", "Os", "Os", "Os", "Os", "Os", "Os", "Os", "Os", "Os", "Os", "Os", "Os", "Os", "Os", "Os", "Os", "Os", "Os", "Os", "Os", "Os", "Os", "Os", "Os", "Os", "Os", "Os", "Os", "Os", "Os", "Os", "Os", "Os", "Os", "Os", "Os", "Os", "Os", "Os", "Os"], "positions_angstrom": [[-3.309, 8.253, 5.5], [-7.897, 8.253, 5.5], [2.507, 3.834, 5.5], [-2.08, 3.834, 5.5], [-5.526, 7.701, 5.567], [-10.113, 7.701, 5.567], [0.29, 3.282, 5.567], [-4.297, 3.282, 5.567], [-4.447, 5.588, 5.92], [-5.675, 10.007, 5.92], [-10.263, 10.007, 5.92], [0.141, 5.588, 5.92], [-2.14, 6.293, 7.037], [-6.728, 6.293, 7.037], [-7.956, 10.713, 7.037], [-0.912, 1.873, 7.037], [-6.781, 8.662, 7.468], [-11.368, 8.662, 7.468], [-0.965, 4.243, 7.468], [-5.552, 4.243, 7.468], [-4.476, 8.066, 7.722], [-9.063, 8.066, 7.722], [1.34, 3.646, 7.722], [-3.247, 3.646, 7.722], [-4.463, 5.702, 8.917], [-5.691, 10.122, 8.917], [-10.279, 10.122, 8.917], [0.125, 5.702, 8.917], [-2.171, 5.136, 9.205], [-6.758, 5.136, 9.205], [-7.987, 9.555, 9.205], [-0.942, 0.716, 9.205], [-2.247, 7.495, 9.494], [-6.834, 7.495, 9.494], [-8.063, 11.915, 9.494], [-1.018, 3.076, 9.494], [-4.547, 8.135, 10.723], [-9.139, 8.106, 10.722], [1.263, 3.721, 10.738], [-3.313, 3.742, 10.746], [-3.411, 6.106, 11.119], [-7.979, 6.057, 11.026], [-9.231, 10.462, 11.016], [-2.193, 1.671, 11.091], [-5.683, 5.491, 11.323], [-6.922, 9.887, 11.31], [0.111, 1.062, 11.305], [-1.103, 5.506, 11.326], [-2.24, 7.604, 12.572], [-6.907, 7.533, 12.559], [-8.158, 11.933, 12.487], [-1.032, 3.147, 12.524], [-4.537, 6.938, 12.718], [-5.915, 11.355, 12.82], [1.207, 2.507, 12.793], [0.056, 6.962, 12.758], [-3.364, 4.956, 13.231], [-4.698, 9.318, 13.124], [-9.268, 9.294, 13.1], [1.154, 4.926, 13.2], [-5.728, 5.649, 14.422], [-7.084, 9.922, 14.48], [0.1, 1.05, 14.406], [-1.094, 5.684, 14.506], [-5.866, 7.964, 14.678], [-7.018, 12.262, 14.457], [0.055, 3.482, 14.666], [-1.226, 7.998, 14.814], [-3.565, 7.443, 14.819], [-8.195, 7.078, 14.849], [-9.346, 11.719, 14.855], [-2.173, 2.993, 14.817], [-6.009, 10.114, 16.936], [-4.298, 12.527, 16.995], [-7.133, 12.654, 16.672], [-9.902, 13.279, 16.858], [-5.383, 14.832, 16.938], [-8.168, 15.418, 16.765], [-11.153, 15.59, 17.052], [-13.709, 15.997, 16.894], [-9.321, 17.832, 16.886], [-12.094, 18.202, 16.397], [-14.962, 18.508, 16.836], [-13.362, 20.759, 16.869], [-4.52, 10.763, 19.027], [-2.818, 12.966, 19.078], [-5.703, 13.3, 19.037], [-8.392, 13.72, 18.929], [-7.311, 11.135, 18.981], [-6.733, 15.936, 18.98], [-9.527, 16.242, 19.031], [-12.331, 16.7, 19.046], [-11.225, 13.995, 19.072], [-10.647, 18.816, 18.977], [-13.414, 19.156, 18.952], [-15.104, 16.955, 18.991], [-6.037, 10.126, 21.154], [-4.358, 12.336, 21.154], [-7.136, 12.704, 21.154], [-9.915, 13.072, 21.154], [-5.457, 14.914, 21.154], [-8.236, 15.282, 21.154], [-11.014, 15.65, 21.154], [-13.792, 16.019, 21.154], [-9.335, 17.86, 21.154], [-12.113, 18.228, 21.154], [-14.891, 18.597, 21.154], [-13.212, 20.806, 21.154], [-4.552, 10.74, 23.309], [-2.872, 12.95, 23.309], [-5.651, 13.318, 23.309], [-8.429, 13.686, 23.309], [-7.33, 11.108, 23.309], [-6.75, 15.896, 23.309], [-9.528, 16.264, 23.309], [-12.306, 16.632, 23.309], [-11.207, 14.054, 23.309], [-10.627, 18.842, 23.309], [-13.405, 19.211, 23.309], [-15.085, 17.001, 23.309]]}, "structure_relaxed_by_DFT": {"cell_angstrom": [[3.358, 4.42, 0.0], [-11.632, 8.839, 0.0], [0.0, 0.0, 28.809]], "elements": ["W", "W", "W", "W", "B", "B", "B", "B", "W", "W", "W", "W", "W", "W", "W", "W", "B", "B", "B", "B", "W", "W", "W", "W", "W", "W", "W", "W", "B", "B", "B", "B", "W", "W", "W", "W", "W", "W", "W", "W", "B", "B", "B", "B", "W", "W", "W", "W", "W", "W", "W", "W", "B", "B", "B", "B", "W", "W", "W", "W", "W", "W", "W", "W", "B", "B", "B", "B", "W", "W", "W", "W", "Os", "Os", "Os", "Os", "Os", "Os", "Os", "Os", "Os", "Os", "Os", "Os", "Os", "Os", "Os", "Os", "Os", "Os", "Os", "Os", "Os", "Os", "Os", "Os", "Os", "Os", "Os", "Os", "Os", "Os", "Os", "Os", "Os", "Os", "Os", "Os", "Os", "Os", "Os", "Os", "Os", "Os", "Os", "Os", "Os", "Os", "Os", "Os"], "positions_angstrom": [[-3.309, 8.253, 5.5], [-7.897, 8.253, 5.5], [2.507, 3.834, 5.5], [-2.08, 3.834, 5.5], [-5.526, 7.701, 5.567], [-10.113, 7.701, 5.567], [0.29, 3.282, 5.567], [-4.297, 3.282, 5.567], [-4.447, 5.588, 5.92], [-5.675, 10.007, 5.92], [-10.263, 10.007, 5.92], [0.141, 5.588, 5.92], [-2.14, 6.293, 7.037], [-6.728, 6.293, 7.037], [-7.956, 10.713, 7.037], [-0.912, 1.873, 7.037], [-6.781, 8.662, 7.468], [-11.368, 8.662, 7.468], [-0.965, 4.243, 7.468], [-5.552, 4.243, 7.468], [-4.476, 8.066, 7.722], [-9.063, 8.066, 7.722], [1.34, 3.646, 7.722], [-3.247, 3.646, 7.722], [-4.463, 5.702, 8.917], [-5.691, 10.122, 8.917], [-10.279, 10.122, 8.917], [0.125, 5.702, 8.917], [-2.171, 5.136, 9.205], [-6.758, 5.136, 9.205], [-7.987, 9.555, 9.205], [-0.942, 0.716, 9.205], [-2.247, 7.495, 9.494], [-6.834, 7.495, 9.494], [-8.063, 11.915, 9.494], [-1.018, 3.076, 9.494], [-4.552, 8.147, 10.715], [-9.141, 8.116, 10.709], [1.256, 3.745, 10.734], [-3.315, 3.754, 10.739], [-3.424, 6.113, 11.101], [-7.995, 6.066, 11.03], [-9.245, 10.475, 11.013], [-2.202, 1.69, 11.085], [-5.703, 5.516, 11.304], [-6.938, 9.897, 11.295], [0.1, 1.08, 11.288], [-1.113, 5.525, 11.314], [-2.27, 7.613, 12.543], [-6.929, 7.557, 12.543], [-8.172, 11.958, 12.458], [-1.04, 3.164, 12.519], [-4.577, 6.954, 12.72], [-5.92, 11.349, 12.776], [1.212, 2.506, 12.755], [0.028, 6.973, 12.748], [-3.4, 4.958, 13.177], [-4.722, 9.321, 13.101], [-9.284, 9.292, 13.072], [1.131, 4.935, 13.166], [-5.748, 5.648, 14.397], [-7.122, 9.959, 14.469], [0.071, 1.082, 14.38], [-1.141, 5.713, 14.48], [-5.917, 7.976, 14.699], [-7.056, 12.306, 14.454], [0.022, 3.596, 14.823], [-1.249, 8.027, 14.803], [-3.567, 7.46, 14.781], [-8.24, 7.084, 14.824], [-9.373, 11.72, 14.816], [-2.199, 3.013, 14.772], [-5.988, 10.109, 16.892], [-4.276, 12.549, 16.915], [-7.096, 12.657, 16.663], [-9.871, 13.275, 16.799], [-5.356, 14.841, 16.877], [-8.153, 15.389, 16.721], [-11.166, 15.565, 16.969], [-13.705, 15.991, 16.839], [-9.282, 17.831, 16.822], [-12.112, 18.183, 16.426], [-14.939, 18.508, 16.797], [-13.346, 20.741, 16.811], [-4.506, 10.751, 18.979], [-2.813, 12.953, 19.012], [-5.683, 13.3, 18.96], [-8.384, 13.707, 18.88], [-7.287, 11.126, 18.943], [-6.711, 15.916, 18.927], [-9.521, 16.25, 18.966], [-12.306, 16.686, 18.98], [-11.201, 13.998, 19.002], [-10.623, 18.798, 18.931], [-13.392, 19.161, 18.902], [-15.078, 16.96, 18.943], [-6.02, 10.121, 21.057], [-4.34, 12.331, 21.057], [-7.119, 12.699, 21.057], [-9.897, 13.068, 21.057], [-5.44, 14.909, 21.057], [-8.218, 15.277, 21.057], [-10.996, 15.646, 21.057], [-13.774, 16.014, 21.057], [-9.317, 17.856, 21.057], [-12.095, 18.224, 21.057], [-14.873, 18.592, 21.057], [-13.194, 20.802, 21.057], [-4.534, 10.735, 23.212], [-2.855, 12.945, 23.212], [-5.633, 13.313, 23.212], [-8.411, 13.681, 23.212], [-7.312, 11.103, 23.212], [-6.732, 15.891, 23.212], [-9.51, 16.26, 23.212], [-12.288, 16.628, 23.212], [-11.189, 14.05, 23.212], [-10.609, 18.838, 23.212], [-13.388, 19.206, 23.212], [-15.067, 16.996, 23.212]]}, "run_times": ["search of a film's placings with PET-MAD (120 atoms): 62 s on 16 vCPUs (Intel Xeon).", "r²SCAN+rVV10 relaxation of a slab, 5 runs (48 to 120 atoms): 69 to 380 s each on 16 vCPUs (AMD EPYC, Intel Xeon)."]}